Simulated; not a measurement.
{"formula": "BaNi4Sb2", "space_group": "R-3m", "property": "optical response and colour of a metal", "method": {"name": "r²SCAN", "program": "dft", "known_error": "In our tests on 21 metals, its reflectance near 633 nm missed the measured one by 4 percentage points in the median, but by 19 to 28 in copper, TiN and AuAl₂, and in an earlier test by 38 in VN."}, "notes": ["The spectrum is that of independent particles, without local fields or spin–orbit coupling. The free electrons' damping isn't calculated, but taken as 0.1 eV. The transitions between bands are smeared by 0.1 eV, and their lifetimes, which would smooth peaks and dips, are left out.", "A reflectance is a flat surface's at normal incidence, and the colour is that of its mirror reflection in daylight. They and ε are means over polarisations. The film is free-standing and has that mean ε, and the sunlight is AM1.5G. The sphere is far smaller than the wavelength, and a value for a range is a mean over photon energy.", "The lowest plasmon is taken as the first energy at which ε₁ rises through zero with an ε₂ under 2, or under 5 if that zero is sharp. The strongest peak of energy loss can lie far higher. Over 8 eV ε₁ often grazes zero, so the plasmon can be many eV wide, and another zero could have counted. Its energy hasn't been tested against measurement."], "structure": {"cell": {"a": 4.166, "c": 26.471}, "sites": [["Ba", "3a", 0, 0, 0], ["Ni", "6c", 0, 0, 0.1456], ["Ni", "6c", 0, 0, 0.4544], ["Sb", "6c", 0, 0, 0.2401]], "relaxed_in": "r²SCAN", "starting_structure": "a guess, made by putting other elements into a known structure and scaling its cell"}, "values": {"unscreened_plasma_energy_of_free_electrons_eV": 3.51, "least_unscreened_plasma_energy_over_polarisations_eV": 1.35, "polarisation_of_plasmon_and_onset": "across c", "lowest_plasmon_eV": 12.6, "interband_onset_eV": null, "reflectance_percent": {"450 nm": 38, "550 nm": 41, "633 nm": 53, "650 nm": 54}, "permittivity_at_633_nm": {"ε1": -3.7, "ε2": 11}, "interband_ε2": {"0.5 eV": 46, "0.75 eV": 38, "1 eV": 30, "1.25 eV": 22, "1.5 eV": 18, "2 eV": 10, "3 eV": 7.1, "5 eV": 7.2}, "plasmonic_quality_−ε1/ε2_at_633_nm": 0.34, "colour_CIELAB": {"L*": 71, "a*": 7, "b*": 7, "C*": 10}, "sunlight_absorbed_by_an_opaque_piece_percent": 46, "daylight_through_a_10_nm_film_percent": 44, "width_of_hyperbolic_range_eV": 0.0, "absorption_of_a_small_sphere_in_water_um2_per_um3": {"400 to 700 nm": 25, "700 to 1350 nm": 6.6}, "mean_interband_ε2_from_800_to_2500_nm": 30}, "ground_state": {"method": "r²SCAN", "program": "dft", "energy_above_hull_meV_per_atom": 53, "magnetic_order": "none"}, "notes_on_the_results": {"notes": ["The free electrons' plasma energy is 3.51 eV (4.2 across c and 1.4 along c). The plasmon is given for light polarised across c, where the crystal conducts best. That polarisation's ε₁ first rises through zero at 2.35 eV, but with an ε₂ of 8.6 that is too damped to count as a plasmon. The lowest zero that is sharp, or has little loss, is the plasmon at 12.60 eV.", "Up to 8 eV, the mean ε₂ of the transitions between bands has local peaks of 8.3 at 4.8 eV and 7.5 at 6.8 eV. For light polarised across c, the ε₂ of the transitions between bands is already over 1 at 0.3 eV, the lowest energy that is looked at, so no onset is given. A clear window, in which it stays under 1 just above the plasmon, is looked for only where the plasmon lies under 5 eV.", "At 633 nm, depending on the polarisation, it reflects 54% across c and 50% along c, a contrast of 5 points by the unrounded values.", "The absorption of a small sphere of it in water has no strong, clear peak between 0.5 and 5 eV, but rises to 55 μm² per μm³ by 5 eV. The sphere's plasmon needs ε₁ near −3.5 and a small ε₂.", "From 0.3 eV, the lowest energy that is looked at, to 1.73 eV, ε₁ is negative for one polarisation and positive for another, and that is the widest of several such stretches. But to count as hyperbolic it has to be larger in size than ε₂ in both, and no such range is 0.05 eV wide. Within that stretch it comes nearest at 0.36 eV, where ε is −88 + 89i across c and 31 + 31i along c."]}, "run_times": {"this_property": ["r²SCAN single point with independent-particle optics (7 atoms, 512 k-points, 122 bands, k·p interpolation between the k-points): 87 s on 4 vCPUs (AMD EPYC)."]}}